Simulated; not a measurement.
{"formula": "CuMnInSe3", "space_group": "Cm", "property": "electronic permittivity and Born charges", "method": {"name": "HSE06 perturbation theory, with the ions held, on the structure from r²SCAN+rVV10, in its magnetic order and averaged over that order's domains", "program": "dft", "known_error": "In our tests of HSE06 on 15 magnetic insulators, beside four in which it gave no value or didn't finish, the electronic permittivity was typically 6% from the measured one, and no crystal's mean error was much over 10%, except in two compounds of Eu, whose values were 20 and 51% too high."}, "notes": ["The indices and the reflectance, at normal incidence, hold well below the gap and above the vibrations, and the polarisability is by Clausius and Mossotti's relation. A single permittivity is a mean over directions, and the single index and the reflectance follow from the mean electronic permittivity. The principal indices are listed lowest first, and the birefringence is their spread.", "Tensors have x along a and y in the plane of a and b, and a Born tensor is that of the atom at its site's listed position, with a row for each direction of the field. An element's sites are numbered in the structure's order.", "The structure's stability wasn't tested in HSE06.", "The remaining notes are on the crystal's structure and ground state.", "Without a U, the gap in r²SCAN+rVV10 of a compound with moments on an open d shell can be several times too narrow.", "r²SCAN+rVV10 can choose the wrong magnetic order, or give one to a crystal that really has none."], "caution": "Some of these results are doubtful; see the notes after them.", "values": {"electronic_permittivity": 6.99, "refractive_index": 2.64, "principal_refractive_indices": [2.612, 2.658, 2.662], "birefringence": 0.05, "reflectance_below_the_gap": 0.204, "electronic_polarisability_Å3_per_formula_unit": 23.2, "electronic_permittivity_tensor": [[7.08, 0, -0.01], [0, 6.82, 0], [-0.01, 0, 7.08]], "born_charges_e": [{"site": "Cu", "mean": 0.93, "tensor": [[0.93, 0, 0.01], [0, 0.96, 0], [-0.08, 0, 0.9]]}, {"site": "Mn", "mean": 1.9, "tensor": [[1.89, 0, 0.29], [0, 1.83, 0], [-0.24, 0, 1.99]]}, {"site": "In", "mean": 2.8, "tensor": [[2.77, 0, 0.1], [0, 2.94, 0], [0, 0, 2.69]]}, {"site": "Se1", "mean": -1.95, "tensor": [[-2.02, 0, 0.26], [0, -2.37, 0], [0.51, 0, -1.46]]}, {"site": "Se2", "mean": -1.75, "tensor": [[-1.99, 0, -0.45], [0, -1.35, 0], [-0.23, 0, -1.92]]}, {"site": "Se3", "mean": -1.92, "tensor": [[-1.57, 0, -0.22], [0, -2.01, 0], [0.03, 0, -2.19]]}]}, "structure": {"cell": {"a": 13.602, "b": 4.104, "c": 5.775, "beta": 115.13}, "sites": [["Cu", "2a", 0, 0, 0], ["Mn", "2a", 0.3407, 0, 0.3521], ["In", "2a", 0.6657, 0, 0.6893], ["Se", "2a", 0.1631, 0, 0.402], ["Se", "2a", 0.4975, 0, 0.7837], ["Se", "2a", 0.8455, 0, 0.1049]], "relaxed_in": "r²SCAN+rVV10", "starting_structure": "a calculated one, made by putting other elements into a structure from the Materials Project or the Crystallography Open Database and relaxing it with the learned potential PET-OMat"}, "ground_state": {"method": "r²SCAN+rVV10", "program": "dft", "energy_above_hull_meV_per_atom": 24, "magnetic_order": "antiferromagnetic"}, "notes_on_the_results": {"notes": ["Those differ slightly, which adds to the error of any difference between the runs, and can by itself fail a check.", "The field's first k-mesh was too coarse, so HSE06's response is from a finer one.", "Where the gap without exact exchange is narrow or closed, as it is here, HSE06's electronic permittivity can be far off."]}, "run_times": {"this_property": ["HSE06 single point (12 atoms, 36 k-points, spin-polarised): 47 s on 16 vCPUs (AMD EPYC).", "HSE06 DFPT permittivity and Born charges with their ground state (12 atoms, 36 k-points, spin-polarised): 31 min on 32 vCPUs (AMD EPYC).", "PBEsol+U single point, 4 runs (12 atoms, spin-polarised): from 13 s (24 k-points, light settings) to 26 s (48 k-points) on 4 vCPUs, summing to 83 s.", "PBEsol+U single point (12 atoms, 144 k-points, spin-polarised): 50 s on 16 vCPUs (Intel Xeon).", "PBEsol+U search for the lowest filling of the orbitals, 2 runs (12 atoms, 8 k-points, spin-polarised, light settings): 8 to 15 s each on 4 vCPUs.", "PBEsol+U single point with band energies, 4 runs (12 atoms, 144 k-points, spin-polarised): from 17 s (bands at 23 k-points) to 70 s (bands at 250 k-points) on 16 vCPUs (AMD EPYC), summing to 2.2 min.", "HSE06 DFPT permittivity and Born charges with their ground state (12 atoms, 120 k-points, further k-points of its own for the field's response, spin-polarised): 3.7 h on 32 vCPUs (AMD EPYC).", "Together these used 138 vCPU-hours."]}}